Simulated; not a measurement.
{"formula": "CsTlTe2Se4", "space_group": "I-42m", "property": "relaxed structure and formation energy", "method": {"name": "r²SCAN+rVV10", "program": "dft"}, "notes": ["A learned potential took the relaxation's first steps, and DFT finished it. No distortion of lower symmetry was looked for, except any that an order of spins or orbitals brings, so the crystal may be unstable against one.", "The values with spin–orbit coupling rest on a further run, with no atom moved. All the others leave it out.", "The hull is built from a list of measured and predicted phases of these elements, in the same method. Most of those were relaxed by a learned potential and then loosely by DFT, which in a few left the potential's cell as it was.", "Without spin–orbit coupling, which lowers free atoms of Tl, Pb, Bi and Po, the cohesive energy is too high.", "The states at the Fermi level are averaged over about 0.1 eV.", "The formation energy is relative to bcc Cs, hcp Tl, trigonal Te and trigonal Se.", "Our list of phases has no other structure of this formula, so none was compared."], "values": {"formation_energy_eV_per_atom": -0.366, "energy_above_hull_meV_per_atom": 84, "cohesive_energy_eV_per_atom": 2.73, "band_gap_eV": 0.0, "states_at_fermi_level_per_eV_per_atom": 0.22, "unenhanced_sommerfeld_coefficient_mJ_per_K2_per_mol_of_atoms": 0.51, "density_g_per_cm3": 5.82, "volume_Å3_per_atom": 32.39, "magnetic_order": "none", "formation_energy_with_spin_orbit_eV_per_atom": -0.365, "band_gap_with_spin_orbit_eV": 0.0, "states_at_fermi_level_with_spin_orbit_per_eV_per_atom": 0.22, "dimensions_of_bonding": 3, "is_polar": false, "nearest_neighbours_Å": {"Tl–Se": 2.72, "Te–Se": 2.81, "Cs–Se": 3.52}, "neighbours": {"Cs": "8 Se (4 at 3.52 and 4 at 3.66 Å) [CsSe₈ triangular dodecahedron]", "Tl": "4 Se at 2.72 Å [TlSe₄ tetrahedron]", "Te": "4 Se at 2.81 Å", "Se": "1 Tl at 2.72 Å, 2 Te at 2.81 Å and 2 Cs at 3.52 and 3.66 Å"}, "lowest_mixture_of_other_formulas": [{"formula": "CsTeSe3", "space_group": "P2_1/c", "share_of_atoms": 0.5, "formation_energy_eV_per_atom": -0.57, "structure_is_from": "the Materials Project"}, {"formula": "Tl2TeSe3", "space_group": "P-1", "share_of_atoms": 0.3, "formation_energy_eV_per_atom": -0.27, "structure_is_by_analogy": true}, {"formula": "CsTlSe2", "space_group": "C2/c", "share_of_atoms": 0.1, "formation_energy_eV_per_atom": -0.842, "structure_is_from": "OQMD"}, {"formula": "Te", "share_of_atoms": 0.1}], "energy_above_that_mixture_meV_per_atom": 84}, "structure": {"cell": {"a": 7.617, "c": 8.931}, "sites": [["Cs", "2a", 0, 0, 0], ["Tl", "2b", 0, 0, 0.5], ["Te", "4d", 0, 0.5, 0.25], ["Se", "8i", 0.207, 0.207, 0.325]], "relaxed_in": "r²SCAN+rVV10", "before_relaxation": {"source": "a calculated one from the Alexandria database", "space_group": "I-42m", "cell": {"a": 7.641, "c": 9.661}, "sites": [["Cs", "2a", 0, 0, 0], ["Tl", "2b", 0, 0, 0.5], ["Te", "4d", 0, 0.5, 0.25], ["Se", "8i", 0.2059, 0.2059, 0.3261]]}}, "notes_on_the_results": {"notes": ["Through its 4 Se, Tl shares corners with 8 Te. Through its 4 Se, Te shares corners with 4 Tl and 4 Te (Te–Se–Te 146°). That count leaves out Cs.", "No lower state came from starting with parallel or opposed spins.", "It has no gap, as the valence and conduction bands overlap, by at least 0.58 eV.", "With spin–orbit coupling it has no gap, as the valence and conduction bands overlap by at least 0.39 eV. Without it there is none, as they overlap by at least 0.58 eV. The two overlaps come from different k-points, so a change in them needn't all be the coupling's."], "on_the_method": {"known_error": "On compounds with a large volume per atom in our tests, it missed measured formation enthalpies by 0.06 eV per atom and volumes by 1.7% on average. Its competing phases and elements may have used any of our builds. Put on one zero, their energies agreed within 0.13 meV per atom in nine of ten, but about one magnetic run in fifty ended in another state."}}, "run_times": {"relaxation_and_ground_state": ["The learned potential PET-MAD, first guess at the structure, which DFT may not use (8 atoms): 9 s on 4 vCPUs (Intel Xeon).", "r²SCAN+rVV10 single point, 7 runs (8 atoms): from 14 s (5×5×5 k-mesh, light settings) to 28 s (5×5×5 k-mesh, spin-polarised, light settings) on 4 vCPUs (Intel Xeon), summing to 2.6 min.", "r²SCAN+rVV10 single point, 3 runs (16 atoms, 64 k-points, spin-polarised, light settings): 9 to 35 s each on 16 vCPUs (Intel Xeon), summing to 60 s.", "r²SCAN+rVV10 relaxation (8 atoms, 144 k-points, 6 steps): 15 s on 16 vCPUs (Intel Xeon).", "r²SCAN+rVV10 single point with band energies, 2 runs (8 atoms, 192 k-points): 20 s (bands at 94 k-points) and 26 s (bands at 269 k-points) on 16 vCPUs (Intel Xeon).", "r²SCAN+rVV10 single point with band energies, 2 runs (8 atoms, 192 k-points): 19 s (bands at 8 k-points) and 27 s (bands at 29 k-points) on 4 vCPUs (Intel Xeon).", "r²SCAN+rVV10 single point with density of states (8 atoms, 5×5×5 k-mesh, 10×10×10 k-mesh for the density of states): 10 s on 16 vCPUs (Intel Xeon).", "r²SCAN+rVV10+SOC single point with density of states (8 atoms, 5×5×5 k-mesh, 10×10×10 k-mesh for the density of states): 52 s on 16 vCPUs (Intel Xeon).", "r²SCAN+rVV10+SOC single point with band energies (8 atoms, 5×5×5 k-mesh, bands at 10 k-points): 29 s on 16 vCPUs (Intel Xeon).", "Together these used 71 vCPU-minutes."]}}